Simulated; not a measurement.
{"formula": "RbTmP4O12", "space_group": "P2_1/c", "property": "electric field gradients and quadrupole couplings", "method": {"name": "r²SCAN", "program": "our DFT code", "known_error": "In our tests on 74 crystals, 83 quadrupole couplings of various elements lay typically 10% from the measured ones, and within 25% four times in five, though small ones can be far off."}, "notes": ["The gradients are for atoms at rest. Vzz is the tensor's principal value of largest size. A coupling is the size of eQVzz/h, for the isotope's tabulated quadrupole moment Q (Stone, IAEA, INDC(NDS)-0833, 2021). A site's number counts its element's sites in the structure's order.", "Any hyperfine field from the 4f moments of Tm is left out.", "The remaining notes are on the crystal's structure and ground state.", "Tm is calculated as trivalent, with its 4f electrons held in the core, so their moment and levels are left out. Its PAW file is pslibrary's, regenerated with an added f projector that was set by agreement with VASP.", "Tm's empty 4f level may really lie below the conduction band, and narrow the gap.", "The gap in r²SCAN is usually too narrow, unless a real 4f level lies inside it."], "caution": "Some of these results are doubtful; see the notes after them.", "values": {"sites": {"Rb": {"Vzz_1e21_V_per_m2": -3.02, "asymmetry": 0.46, "Vzz_axis": "towards a neighbouring O", "isotope": "87Rb", "quadrupole_coupling_size_MHz": 9.74, "highest_NQR_line_MHz": 5.04}, "Tm": {"Vzz_1e21_V_per_m2": null}, "P1": {"Vzz_1e21_V_per_m2": -7.43, "asymmetry": 0.52}, "P2": {"Vzz_1e21_V_per_m2": -7.41, "asymmetry": 0.58}, "P3": {"Vzz_1e21_V_per_m2": -7.85, "asymmetry": 0.42}, "P4": {"Vzz_1e21_V_per_m2": -7.62, "asymmetry": 0.35}, "O1": {"Vzz_1e21_V_per_m2": 13.0, "asymmetry": 0.53, "isotope": "17O", "quadrupole_coupling_size_MHz": 8.03, "highest_NQR_line_MHz": 2.3}, "O2": {"Vzz_1e21_V_per_m2": 8.25, "asymmetry": 0.23, "isotope": "17O", "quadrupole_coupling_size_MHz": 5.11, "highest_NQR_line_MHz": 1.52}, "O3": {"Vzz_1e21_V_per_m2": 8.82, "asymmetry": 0.06, "isotope": "17O", "quadrupole_coupling_size_MHz": 5.46, "highest_NQR_line_MHz": 1.64}, "O4": {"Vzz_1e21_V_per_m2": 13.3, "asymmetry": 0.36, "isotope": "17O", "quadrupole_coupling_size_MHz": 8.24, "highest_NQR_line_MHz": 2.41}, "O5": {"Vzz_1e21_V_per_m2": 8.49, "asymmetry": 0.37, "isotope": "17O", "quadrupole_coupling_size_MHz": 5.26, "highest_NQR_line_MHz": 1.54}, "O6": {"Vzz_1e21_V_per_m2": 13.7, "asymmetry": 0.42, "isotope": "17O", "quadrupole_coupling_size_MHz": 8.48, "highest_NQR_line_MHz": 2.46}, "O7": {"Vzz_1e21_V_per_m2": 13.2, "asymmetry": 0.52, "isotope": "17O", "quadrupole_coupling_size_MHz": 8.19, "highest_NQR_line_MHz": 2.34}, "O8": {"Vzz_1e21_V_per_m2": 8.72, "asymmetry": 0.05, "isotope": "17O", "quadrupole_coupling_size_MHz": 5.4, "highest_NQR_line_MHz": 1.62}, "O9": {"Vzz_1e21_V_per_m2": 8.57, "asymmetry": 0.14, "isotope": "17O", "quadrupole_coupling_size_MHz": 5.31, "highest_NQR_line_MHz": 1.59}, "O10": {"Vzz_1e21_V_per_m2": 8.36, "asymmetry": 0.16, "isotope": "17O", "quadrupole_coupling_size_MHz": 5.18, "highest_NQR_line_MHz": 1.54}, "O11": {"Vzz_1e21_V_per_m2": 8.72, "asymmetry": 0.04, "isotope": "17O", "quadrupole_coupling_size_MHz": 5.4, "highest_NQR_line_MHz": 1.62}, "O12": {"Vzz_1e21_V_per_m2": 8.84, "asymmetry": 0.13, "isotope": "17O", "quadrupole_coupling_size_MHz": 5.47, "highest_NQR_line_MHz": 1.64}}}, "structure": {"cell": {"a": 10.199, "b": 8.793, "c": 12.685, "beta": 124.13}, "sites": [["Rb", "4e", 0.2331, 0.0629, 0.0428], ["Tm", "4e", 0.3158, 0.7278, 0.8176], ["P", "4e", 0.0248, 0.0241, 0.2802], ["P", "4e", 0.1985, 0.6128, 0.0247], ["P", "4e", 0.3272, 0.1708, 0.3685], ["P", "4e", 0.3906, 0.0919, 0.7424], ["O", "4e", 0.0364, 0.5508, 0.9011], ["O", "4e", 0.0737, 0.5868, 0.7191], ["O", "4e", 0.1349, 0.5933, 0.3016], ["O", "4e", 0.1555, 0.1571, 0.3455], ["O", "4e", 0.1634, 0.7146, 0.0997], ["O", "4e", 0.269, 0.0469, 0.5967], ["O", "4e", 0.2807, 0.2102, 0.756], ["O", "4e", 0.2973, 0.6727, 0.9818], ["O", "4e", 0.3719, 0.0256, 0.3367], ["O", "4e", 0.4249, 0.5427, 0.325], ["O", "4e", 0.4317, 0.2437, 0.4949], ["O", "4e", 0.4745, 0.6773, 0.7429]], "relaxed_in": "r²SCAN", "starting_structure": "a calculated one from the Materials Project"}, "ground_state": {"method": "r²SCAN", "program": "our DFT code", "energy_above_hull_meV_per_atom": 0, "magnetic_order_without_4f_moments": "none"}, "notes_on_the_results": {"notes": ["In 10²¹ V/m², Vzz comes out as +10.7 (asymmetry 0.99) at Tm. That isn't given as a value, since the 4f electrons are frozen as a round shell, which leaves out their own gradient.", "Where the asymmetry is near 1, Vzz's sign and axis say little."]}, "run_times": {"this_property": ["Our DFT code, r²SCAN single point with electric field gradients (72 atoms, 48 k-points): 40 s on 16 vCPUs (AMD EPYC)."]}}